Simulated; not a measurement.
{"formula": "AuZnBi", "space_group": "R-3m", "property": "orbital make-up of the electronic states", "method": {"name": "r²SCAN+rVV10, with Löwdin's projections of the states", "program": "our DFT code", "known_error": "In our tests on 61 crystals, our DFT code and VASP agreed within 0.05 eV on a centre and 1 point on a share nine times in ten, but another choice of orbitals often changes a share by 10 to 60% of itself, and typically moves a centre by 0.1 eV, or by 0.3 for an early metal's d and 0.7 for a metal's p."}, "notes": ["Our DFT code projects the states on free atoms' orbitals, made orthogonal by Löwdin's method, and our own script averages over energy, so counts and shares are approximate.", "A shell's centre is the mean energy of the middle 80% of its filled states, over all its element's atoms, and its marks are the means around their 10% and 90% points. Its count includes its share of the bonds, so a formally empty shell has one too.", "In our tests against measurement (in arXiv:1505.05245 and arXiv:2007.11150), r²SCAN put the d states of Zn and Cd 1.6 to 3.2 eV too high.", "Energies are from the Fermi level, and states are counted down to −12 eV, or −17 for Zn 3d, Bi 6s and Bi 6p. A shell may have gaps between its marks, so its centre is a mean and needn't be a level. Weight in a distant band can pull a mark far out, and the centre too.", "Densities of states are of both spins, and are converged to about 5%, except beside narrow peaks and in dips. Those at the Fermi level are averaged over about 0.1 eV, so beside a steep edge they take in its tail.", "The rest of the states lies in shells that aren't named, such as most elements' outer s, or in no orbital, as between the atoms. Most metals' empty p shells aren't projected on, so their neighbours' counts and shares take in part of that weight.", "These states are calculated without spin–orbit coupling, which would split Au 5d and Bi 6p."], "values": {"filled_shells": {"Au 5d": {"electrons_per_atom": 9.7, "centre_eV": -5.04, "lower_mark_eV": -6.6, "upper_mark_eV": -4.0}, "Zn 3d": {"electrons_per_atom": 10.0, "centre_eV": -7.38, "lower_mark_eV": -7.6, "upper_mark_eV": -6.3}, "Bi 6s": {"electrons_per_atom": 1.9, "centre_eV": -10.92, "lower_mark_eV": -12.3, "upper_mark_eV": -5.0}, "Bi 6p": {"electrons_per_atom": 3.4, "centre_eV": -2.79, "lower_mark_eV": -6.4, "upper_mark_eV": -0.5}}, "states_at_the_fermi_level_per_eV_per_atom": 0.41, "mean_states_per_eV_per_atom_in_ranges_from_the_fermi_level": {"−1.5 to 0 eV": 0.45, "−0.3 to 0 eV": 0.41, "0 to 0.3 eV": 0.41, "0 to 1.5 eV": 0.34}, "shares_at_the_fermi_level_percent": {"Bi 6p": 60, "Au 5d": 7, "Bi 6s": 2, "Zn 3d": 1, "the rest": 31}, "states_at_the_fermi_level_per_eV_per_atom_of_its_element": {"Au 5d": 0.08, "Zn 3d": 0.009, "Bi 6s": 0.027, "Bi 6p": 0.73}}, "structure": {"cell": {"a": 4.255, "c": 26.334}, "sites": [["Au", "6c", 0, 0, 0.1016], ["Zn", "6c", 0, 0, 0.1988], ["Bi", "6c", 0, 0, 0.3795]], "relaxed_in": "r²SCAN+rVV10", "starting_structure": "a calculated one from the Alexandria database"}, "ground_state": {"method": "r²SCAN+rVV10", "program": "our DFT code", "energy_above_hull_meV_per_atom": 110, "magnetic_order": "none"}, "notes_on_the_results": {"notes": ["Within 1.5 eV of the Fermi level the density of states, per eV and atom and averaged over about 0.1 eV, is highest (0.52) at −1.10 eV. It stays above half of that from −2.68 to +1.28 eV, which reaches beyond those 1.5 eV. Within 1.5 eV of the Fermi level it is lowest (0.25) at +1.35 eV."]}, "run_times": {"this_property": ["Our DFT code, r²SCAN+rVV10 single point with density of states (6 atoms, 10×10×10 k-mesh, 18×18×18 k-mesh for the density of states): 26 s on 16 vCPUs (AMD EPYC)."]}}